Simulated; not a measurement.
{"conductor": "Rh (fcc)", "grain_boundary": "asymmetric 52.2° boundary (3 -4 0)/(2 -11 10) (Σ75)", "guest": "C", "series": ["C at the asymmetric 52.2° boundary (3 -4 0)/(2 -11 10) (Σ75) of Rh (fcc)", "3.69 guests per nm² at the asymmetric 52.2° boundary (3 -4 0)/(2 -11 10) (Σ75) of Rh (fcc)"], "method_of_the_energies": "Plane-wave PAW DFT in our DFT code, at 0 K, without vibrations or spin–orbit coupling. The periodic cell has 242 atoms, and two boundaries about 15 Å apart, which an inversion makes alike. r²SCAN relaxed its atoms (to 0.015 eV/Å, on a coarser mesh, and without the program's test for saddles) and its third vector. The energies are single points on a mesh of 20 k-points in the whole zone, in a single layer along the normal, with a Gaussian smearing of 0.15 eV extrapolated to none, and with the search for lower electronic states on. Those in PBEsol and RPBE are on r²SCAN's structures, scaled evenly to each method's own bulk volume. The plane waves fade out smoothly around 540 eV in r²SCAN, 510 eV in PBEsol and 510 eV in RPBE. The segregation energy is the mean cost of moving a guest to the boundary from the perfect crystal, so a negative one favours the boundary. In the perfect crystal the guest has the lowest of 3 forms that r²SCAN relaxed, in holes that a learned potential proposed or in an atom's place. That cell is fixed, and has 144 sites and 72 k-points. Any of the host's atoms that are gained or lost count at the bulk's energy. The clean boundary has the same cutoffs and k-points.", "method_of_the_resistance": "Landauer transmission at zero bias between two semi-infinite perfect crystals, from plane-wave PAW DFT in our DFT code, in r²SCAN, PBEsol and LAK (the meta-GGA of Lebeda, Aschebrock and Kümmel), all on one structure. The junction's potential comes from a slab of 356 atoms, with about 15 Å or more of each crystal, k-points that span 38 Å or more, a Gaussian smearing of 0.1 eV and no search for lower electronic states. Each crystal's potential comes from a bulk run of its own. The plane waves fade out smoothly around 540 eV in r²SCAN, 510 eV in PBEsol and 570 eV in LAK. The conductance per area, G, is averaged over the electrons' energies at 300 K, with the atoms at rest, and is summed over 52 inequivalent k-points in r²SCAN, on a fixed mesh of 10×10. With G₁ and G₂ the perfect crystals' ballistic conductances, the specific resistance is 1/G − (1/G₁ + 1/G₂)/2, a formula that takes the arriving electrons' directions to be randomised. 1 fΩ m² is 10⁻¹⁵ Ω m². The junction is one boundary of the periodic cell, cut midway to the next on each side, and not relaxed again. The program's second, refined self-consistent run was left out.", "structure_found_by": "The clean boundary is the lowest that r²SCAN relaxed after a search on learned potentials. Each of its repeats was given 4 guests. 2 independent searches, and one more from their best, made 4,174 trials on the learned NEP89 and PET-MAD-XS, many with annealing, that varied the guests' places and the host's atoms. The learned PET-MAD ranked the best, and another learned potential annealed the lowest again. r²SCAN relaxed 10 candidates, and this is the lowest that ended soundly, as the relaxation's mesh ranked them. No larger repeat was tried, and the search kept the boundary to a layer about 10 Å thick. The host could rebuild, so the added resistance includes any change of the host's own form, and the segregation energy any gain that the clean boundary's search had missed.", "tests": "For three lone O and C atoms at such boundaries in Ru and Cu, finer meshes at the boundary changed the segregation energy by at most 0.025 eV (2.5%). A finer sum over k-points, with 15 Å of each crystal in place of 11, changed the added resistance by at most 3% of itself. Thicker grains weren't tested with a guest. Without one, grains about 1.7 times as thick changed the resistance by 7% in MoSi2, by 4% in Cu and by under 2% in seven other conductors. On 15 ordered grain boundaries in 11 conductors, 25 Å of each crystal in the slab changed the resistance by at most 0.5%. As a second code, SIESTA with TBtrans repeated 21 of our smaller general boundaries and faults in PBEsol, on the same structures and by the same formula. Of those, 9 had guests, and all were drawn at random. Our DFT code's whole resistance differed from SIESTA's by a median 0.9%, and by at most 19%.", "lab_check": "We found no usable measurement of what a known amount of an impurity adds to a boundary's resistance. On elemental metals' clean boundaries this method missed its lab check, as in earlier studies, since real polycrystals resisted up to several times as much. These energies haven't been compared with measurements.", "geometry": {"chosen": "At random, from the boundaries with unlike planes on the two sides that fit a small periodic cell, are turned by over 15° and lie over 10° from a symmetric one, leaving out those near Σ3 to Σ11. It stands for a general boundary, but isn't a draw from a real film's.", "lower grain": {"plane": "(3 -4 0)", "along_x": "[4 3 1]"}, "upper grain": {"plane": "(2 -11 10)", "along_x": "[5 0 -1]"}, "disorientation_deg": 52.2, "that_smallest_equivalent_rotation's_axis_from_the_boundary's_normal_deg": 90, "sigma": 75, "largest_strain_of_either_grain_in_the_plane_percent": 0.0, "r²SCAN_lattice_constants_A": [3.801, 3.801, 3.801]}, "guests_per_nm2": 3.69, "segregation_energy_eV": {"r²SCAN": -0.74, "PBEsol": -0.71, "RPBE": -0.58}, "resistance": {"r²SCAN": {"specific_resistance_fOhm_m2": 0.476, "conductance_per_fOhm_m2": 1.104, "perfect_crystal's_ballistic_conductance_per_fOhm_m2": {"lower grain": 2.34, "upper grain": 2.32}, "percent_of_channels_reflected": {"lower grain": 52.8, "upper grain": 52.3}, "percent_that_must_reflect_for_want_of_a_channel_at_the_same_wavevector_of_this_cell": {"lower grain": 3.0, "upper grain": 2.0}, "change_in_the_resistance_on_every_other_k_point_percent": 0.7}, "PBEsol": {"specific_resistance_fOhm_m2": 0.483, "conductance_per_fOhm_m2": 1.093, "perfect_crystal's_ballistic_conductance_per_fOhm_m2": {"lower grain": 2.33, "upper grain": 2.3}, "percent_of_channels_reflected": {"lower grain": 53.0, "upper grain": 52.5}, "percent_that_must_reflect_for_want_of_a_channel_at_the_same_wavevector_of_this_cell": {"lower grain": 3.0, "upper grain": 2.0}, "change_in_the_resistance_on_every_other_k_point_percent": 0.5}, "LAK": {"specific_resistance_fOhm_m2": 0.469, "conductance_per_fOhm_m2": 1.116, "perfect_crystal's_ballistic_conductance_per_fOhm_m2": {"lower grain": 2.35, "upper grain": 2.33}, "percent_of_channels_reflected": {"lower grain": 52.6, "upper grain": 52.2}, "percent_that_must_reflect_for_want_of_a_channel_at_the_same_wavevector_of_this_cell": {"lower grain": 3.0, "upper grain": 2.0}, "change_in_the_resistance_on_every_other_k_point_percent": 0.5}}, "its_range_across_methods_as_percent_of_their_mean": 2.9, "resistivity_that_one_such_boundary_across_a_line_every_10_nm_would_add_uOhm_cm": {"r²SCAN": 4.76, "PBEsol": 4.83, "LAK": 4.69}, "the_clean_boundary": {"r²SCAN_energy_J_m2": 1.53, "specific_resistance_fOhm_m2": {"r²SCAN": 0.414, "PBEsol": 0.423, "LAK": 0.403}}, "added_resistance": {"fOhm_m2": {"r²SCAN": 0.062, "PBEsol": 0.059, "LAK": 0.066}, "as_percent_of_the_clean": {"r²SCAN": 15.0, "PBEsol": 14.0, "LAK": 16.5}, "agreement": "Every method has the resistance rise.", "fOhm_m2_on_every_other_k_point": {"r²SCAN": 0.064, "PBEsol": 0.059, "LAK": 0.069}}, "the_boundary": {"about": "In r²SCAN, against the perfect crystal with as many atoms. An atom is disturbed if its dozen or so nearest neighbours lie, as a root mean square, over 0.27 Å from their places on either side. Those counts, the distances and the holes are of the host's atoms alone. A guest's neighbours reach to 1.25 times its shortest bond to another element, allowing for the atoms' sizes.", "guests": [{"height_over_the_boundary's_plane_A": -1.2, "neighbours_A": [["Rh", 1.95], ["Rh", 1.97], ["Rh", 1.99], ["Rh", 2.0]], "Voronoi_volume_A3": 10.6, "Bader_charge_e": -0.47}, {"height_over_the_boundary's_plane_A": -0.4, "neighbours_A": [["Rh", 1.97], ["Rh", 1.99], ["Rh", 2.01], ["Rh", 2.03], ["Rh", 2.05]], "Voronoi_volume_A3": 9.3, "Bader_charge_e": -0.56}, {"height_over_the_boundary's_plane_A": 0.4, "neighbours_A": [["Rh", 1.95], ["Rh", 1.96], ["Rh", 1.96], ["Rh", 2.02], ["Rh", 2.04]], "Voronoi_volume_A3": 9.9, "Bader_charge_e": -0.53}, {"height_over_the_boundary's_plane_A": 1.7, "neighbours_A": [["Rh", 1.96], ["Rh", 1.98], ["Rh", 1.98], ["Rh", 1.98], ["Rh", 2.05]], "Voronoi_volume_A3": 9.6, "Bader_charge_e": -0.54}], "the_guest_in_the_bulk": {"sort": "an added atom", "neighbours_A": [["Rh", 2.0], ["Rh", 2.0], ["Rh", 2.0], ["Rh", 2.0], ["Rh", 2.0], ["Rh", 2.0]], "Voronoi_volume_A3": 8.0, "Bader_charge_e": -0.59}, "with_the_guests": {"repeat's_area_A2": 108.3, "excess_volume_A3_per_A2": 0.49, "disturbed_atoms_per_nm2": 36.0, "thickness_of_their_layer_A": 7.8, "change_in_pairs_within_3.24_A_per_nm2": {"Rh–Rh": -21.2}, "shortest_distances_A": {"Rh–Rh": {"here": 2.45, "in_the_bulk": 2.69}}, "roomiest_hole's_distance_to_its_atoms_A": {"here": 2.18, "in_the_bulk": 1.9}}, "clean": {"repeat's_area_A2": 108.3, "excess_volume_A3_per_A2": 0.29, "disturbed_atoms_per_nm2": 36.0, "thickness_of_their_layer_A": 7.5, "change_in_pairs_within_3.24_A_per_nm2": {"Rh–Rh": -22.2}, "shortest_distances_A": {"Rh–Rh": {"here": 2.46, "in_the_bulk": 2.69}}, "roomiest_hole's_distance_to_its_atoms_A": {"here": 2.19, "in_the_bulk": 1.9}}}, "structure": {"repeat_in_the_plane_A": [[9.6897, 0.0, 0.0], [2.2361, 11.1804, 0.0]], "lower_crystal": {"fills_the_heights_below_A": 0.0, "vectors_A": [[0.7454, 3.7268, 0.0], [-8.9443, 3.7268, 0.0], [-2.6088, 0.5218, 0.3801]], "atoms_A": [["Rh", -2.795, 3.466, -0.19]]}, "atoms_between_A": [["Rh", 5.026, 7.71, 0.183], ["Rh", 3.546, 0.262, 0.193], ["Rh", 4.29, 3.99, 0.198], ["Rh", 2.423, 8.237, 0.559], ["Rh", 0.933, 0.783, 0.572], ["Rh", 1.678, 4.51, 0.581], ["Rh", 9.498, 8.756, 0.923], ["Rh", 8.011, 1.303, 0.943], ["Rh", 8.763, 5.036, 0.959], ["Rh", 6.886, 9.274, 1.326], ["Rh", 5.41, 1.831, 1.332], ["Rh", 6.15, 5.561, 1.334], ["Rh", 3.534, 6.072, 1.693], ["Rh", 4.286, 9.807, 1.71], ["Rh", 2.798, 2.352, 1.714], ["Rh", 11.365, 10.323, 2.076], ["Rh", 10.625, 6.599, 2.087], ["Rh", 9.875, 2.868, 2.101], ["Rh", 8.75, 10.831, 2.447], ["Rh", 8.007, 7.126, 2.47], ["Rh", 7.27, 3.4, 2.474], ["Rh", 3.909, 0.195, 2.846], ["Rh", 5.384, 7.634, 2.848], ["Rh", 4.66, 3.925, 2.852], ["Rh", 2.794, 8.169, 3.215], ["Rh", 1.305, 0.717, 3.243], ["Rh", 2.045, 4.419, 3.247], ["Rh", 9.871, 8.659, 3.581], ["Rh", 8.372, 1.224, 3.585], ["Rh", 9.131, 4.962, 3.61], ["Rh", 7.234, 9.196, 3.979], ["Rh", 5.786, 1.754, 4.002], ["Rh", 6.521, 5.502, 4.004], ["Rh", 4.64, 9.756, 4.348], ["Rh", 3.18, 2.288, 4.349], ["Rh", 3.89, 5.981, 4.375], ["Rh", 1.308, 6.501, 4.739], ["Rh", 2.059, 10.24, 4.747], ["Rh", 0.564, 2.788, 4.781], ["Rh", 9.096, 10.745, 5.055], ["Rh", 8.382, 7.042, 5.128], ["Rh", 7.658, 3.34, 5.137], ["Rh", 5.051, 3.855, 5.455], ["Rh", 4.306, 0.145, 5.483], ["Rh", 5.748, 7.553, 5.53], ["Rh", 3.165, 8.105, 5.829], ["Rh", 2.39, 4.276, 6.009], ["Rh", 1.796, 0.767, 6.071], ["Rh", 8.746, 1.074, 6.158], ["Rh", 10.27, 8.596, 6.226], ["Rh", 9.485, 4.903, 6.306], ["Rh", 7.61, 9.106, 6.634], ["Rh", 6.903, 5.48, 6.653], ["Rh", 6.286, 1.802, 6.774], ["Rh", 5.072, 9.654, 6.924], ["Rh", 4.295, 5.8, 7.087], ["C", 3.177, 1.314, 7.341], ["Rh", 1.677, 6.476, 7.353], ["Rh", 0.544, 2.714, 7.45], ["Rh", 9.489, 10.536, 7.61], ["Rh", 2.507, 10.402, 7.62], ["Rh", 8.794, 6.98, 7.738], ["Rh", 4.037, 3.059, 7.771], ["C", 6.049, 3.302, 8.063], ["Rh", 4.548, 0.106, 8.085], ["Rh", 7.993, 3.767, 8.286], ["Rh", 3.637, 8.004, 8.357], ["Rh", 6.356, 7.7, 8.632], ["Rh", 8.411, 1.209, 8.709], ["Rh", 10.798, 8.587, 8.83], ["Rh", 1.954, 4.37, 8.86], ["C", 4.807, 6.526, 8.902], ["Rh", 2.26, 1.622, 9.094], ["Rh", 5.726, 4.864, 9.328], ["Rh", 4.772, 10.138, 9.399], ["Rh", 5.983, 2.116, 9.636], ["Rh", 9.238, 5.489, 9.866], ["Rh", 8.568, 10.734, 9.928], ["Rh", 8.678, 8.141, 9.991], ["Rh", 9.757, 2.804, 10.155], ["C", 1.483, 5.687, 10.226], ["Rh", 0.383, 0.119, 10.308], ["Rh", 3.48, 6.098, 10.394], ["Rh", 3.75, 3.288, 10.639], ["Rh", 2.965, 8.759, 10.647], ["Rh", 4.095, 0.642, 10.819], ["Rh", 6.623, 9.186, 10.971], ["Rh", 7.038, 6.537, 11.086], ["Rh", 7.484, 3.881, 11.147], ["Rh", 7.865, 1.219, 11.319], ["Rh", 10.403, 9.732, 11.447], ["Rh", 10.783, 7.134, 11.527], ["Rh", 1.522, 4.394, 11.723], ["Rh", 1.887, 1.763, 11.823], ["Rh", 4.477, 10.31, 12.037], ["Rh", 4.814, 7.642, 12.132], ["Rh", 5.204, 4.962, 12.139], ["Rh", 5.598, 2.321, 12.288], ["Rh", 8.204, 10.832, 12.502], ["Rh", 8.545, 8.169, 12.629], ["Rh", 8.915, 5.518, 12.687], ["Rh", 9.311, 2.858, 12.816], ["Rh", 9.679, 0.202, 12.984], ["Rh", 2.591, 8.723, 13.183], ["Rh", 2.988, 6.075, 13.239], ["Rh", 3.366, 3.399, 13.316], ["Rh", 3.733, 0.75, 13.498], ["Rh", 6.337, 9.277, 13.648], ["Rh", 6.694, 6.611, 13.729], ["Rh", 7.067, 3.95, 13.818], ["Rh", 7.446, 1.289, 13.984], ["Rh", 10.045, 9.812, 14.148], ["Rh", 10.421, 7.153, 14.249], ["Rh", 1.103, 4.506, 14.336], ["Rh", 1.48, 1.838, 14.49], ["Rh", 4.092, 10.371, 14.668], ["Rh", 4.473, 7.708, 14.771], ["Rh", 4.848, 5.039, 14.818], ["Rh", 5.22, 2.392, 14.983], ["Rh", 7.83, 10.917, 15.163], ["Rh", 8.19, 8.256, 15.283]], "upper_crystal": {"fills_the_heights_above_A": 15.314, "vectors_A": [[9.6897, 0.0, 0.0], [2.2361, 11.1804, 0.0], [0.3727, -2.6585, 0.1267]], "atoms_A": [["Rh", -1.121, 5.594, 15.378]]}}, "run_times": ["search for the boundary's low forms, on the learned potentials NEP89, PET-MAD-XS and PET-MAD, 3 runs: 3,917 to 3,984 s each on 32 vCPUs (AMD EPYC).", "anneals by molecular dynamics, and relaxations with a learned potential, and not DFT (242 atoms): 857 s on one shared H100.", "r²SCAN relaxation of a form of the boundary, in our DFT code, 10 runs (242 atoms): 21 to 34 s each on one H100.", "r²SCAN single points of the grains' perfect crystals, in our DFT code, 2 runs (1 atoms): 9 to 11 s each on one H200.", "r²SCAN relaxation of the clean boundary, in our DFT code (234 atoms): 13 s on one H200.", "relaxations of the guest in the perfect crystal's holes, on the learned potential PET-MAD (145 atoms): 53 s on 32 vCPUs (Intel Xeon).", "r²SCAN relaxation of the guest in the perfect crystal, in our DFT code, 3 runs (144 to 145 atoms): 11 to 31 s each on one H200.", "r²SCAN single point of the perfect supercell, in our DFT code, 2 runs (144 atoms): 12 to 71 s each on one H200.", "r²SCAN single point of the guest in the perfect crystal, in our DFT code (145 atoms): 90 s on one H200.", "PBEsol relaxation of the bulk, in our DFT code (1 atoms): 6 s on 16 vCPUs (AMD EPYC).", "PBEsol single point of the guest in the perfect crystal, in our DFT code (145 atoms): 71 s on one H200.", "PBEsol single point of the perfect supercell, in our DFT code (144 atoms): 40 s on one H200.", "RPBE relaxation of the bulk, in our DFT code (1 atoms): 6 s on 16 vCPUs (AMD EPYC).", "RPBE single point of the guest in the perfect crystal, in our DFT code (145 atoms): 49 s on one H200.", "RPBE single point of the perfect supercell, in our DFT code (144 atoms): 49 s on one H200.", "r²SCAN single point of the bicrystal with its guests, in our DFT code (242 atoms): 114 s on one H100.", "PBEsol single point of the bicrystal with its guests, in our DFT code (242 atoms): 52 s on one H100.", "PBEsol single points of the grains' perfect crystals, in our DFT code (1 atoms): 9 s on one H200.", "RPBE single point of the bicrystal with its guests, in our DFT code (242 atoms): 56 s on one H100.", "RPBE single points of the grains' perfect crystals, in our DFT code (1 atoms): 26 s on one H200.", "r²SCAN single point of the bicrystal, in our DFT code (234 atoms): 86 s on one H200.", "PBEsol single point of the bicrystal, in our DFT code (234 atoms): 45 s on one H200.", "RPBE single point of the bicrystal, in our DFT code (234 atoms): 47 s on one H200.", "r²SCAN transmission in our DFT code (356 atoms): 364 s on one H100.", "PBEsol transmission in our DFT code (356 atoms): 338 s on one H100.", "LAK transmission in our DFT code (356 atoms): 415 s on one H100.", "r²SCAN transmission in our DFT code (352 atoms): 348 s on one H200.", "PBEsol transmission in our DFT code (352 atoms): 301 s on one H200.", "LAK transmission in our DFT code (352 atoms): 393 s on one H200.", "r²SCAN relaxation of the boundary with its guests taken out again, in our DFT code (234 atoms): 25 s on one H100."]}